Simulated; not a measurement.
{"material": "amorphous Ta₀.₉Ga₀.₁O₂.₄ on 4H-SiC", "family": "amorphous insulators on GaN and silicon carbide", "design": {"channel": "4H-SiC", "host": "Ta", "guest": "Ga", "share": 0.1, "nitrogen": 0}, "what": "one cell of amorphous Ta₀.₉Ga₀.₁O₂.₄", "formula": "Ga3Ta27O72", "method": "Quenched from the melt with the learned potential PET-MAD, which also gave the vibrations, and relaxed with its cell in r²SCAN (our DFT code). The gap with vibrations is from one snapshot, so its difference from the gap at rest is noisy. A gap is at Γ. It passes over one filled level for every 20 anions, and up to as many empty ones that are spread over fewer than ten atoms. The optical permittivity is from r²SCAN in VASP.", "check_against_measurements": {"summary": "Barriers for holes were compared with 18 photoemission values from three groups, mostly of simple oxides on GaN. A change of insulator within one group's values was 0.63 eV off, against 1.03 eV for predicting no change, but among the metal oxides alone it was hardly better than predicting no change. Barriers for electrons failed the same check (1.6 eV off, no better than no change), and oxynitrides, the interface's own dipole and the other properties are unchecked.", "properties": {"barrier for holes": {"bar": "missed, with an error in a change of 0.63 eV, where 0.5 was allowed and predicting no change gives 1.03", "least_change_taken_as_resolved": "0.65 eV"}}, "failed": {"barrier for electrons": "an error in a change of 1.63 eV, against a bar of 0.50 and 1.60 for predicting no change"}}, "known_limit": "Against 12 measured cases on GaN and SiC, ten of this method's conduction edges were within about 0.8 eV, as often high as low. MgO's was about 3 eV too low, and that of an oxide of Al and Ti 1.5 eV too high. So a change in the barrier for electrons between insulators was no better than predicting none.", "caveats": ["By our own rule, a cell is partly crystallised if its cations' strongest Bragg peak is over half a perfect crystal's. Glassy ones have 0.15 to 0.4 of it, and some lie between.", "The hybrid's gaps of these glasses can miss those of real films by about 2 eV either way. Silica's is 9.9 eV against a measured 8.9 (Afanas'ev and Stesmans, 2000), and MgO's barriers on GaN are 2.3 eV for holes and 0.1 for electrons, against a measured 1.2 and 2.8 (Supardan and colleagues, 2019)."], "quench_ps": 14.1, "partly_crystallised": false, "density_g_cm3": 6.94, "optical_permittivity_zz": 4.024, "gap_ev": {"r2scan": 3.924, "hse06": 5.0, "dielectric_dependent_pbe0": 5.752, "dielectric_dependent_pbe0_with_vibrations": 5.378}, "cations": {"Ga": {"anions_around": 4.0, "median_bond_angstrom": 1.86}, "Ta": {"anions_around": 5.444, "median_bond_angstrom": 1.947}}, "largest_force_left_ev_angstrom": 0.019, "structure_from_learned_potential": {"lattice_angstrom": [[11.489, 0.0, 0.0], [0.0, 11.489, 0.0], [0.0, 0.0, 11.489]], "sites_fractional": [["O", 0.3504, 0.2329, 0.0991], ["Ta", 0.8107, 0.1082, 0.5353], ["Ta", 0.937, 0.4305, 0.8035], ["Ta", 0.7347, 0.3661, 0.3721], ["O", 0.3161, 0.9785, 0.1581], ["O", 0.5149, 0.3864, 0.7978], ["O", 0.8759, 0.3656, 0.2989], ["Ta", 0.9894, 0.71, 0.2262], ["Ta", 0.0114, 0.1782, 0.0123], ["O", 0.4095, 0.7736, 0.1712], ["O", 0.5981, 0.6667, 0.1654], ["O", 0.7099, 0.1246, 0.661], ["Ta", 0.2445, 0.5325, 0.837], ["Ta", 0.0463, 0.4217, 0.3193], ["O", 0.6794, 0.5733, 0.9369], ["O", 0.4528, 0.4922, 0.2368], ["O", 0.9979, 0.1066, 0.1654], ["O", 0.9125, 0.7064, 0.0772], ["Ta", 0.2714, 0.8598, 0.2752], ["O", 0.038, 0.3514, 0.6885], ["Ta", 0.213, 0.0771, 0.8008], ["Ga", 0.12, 0.9157, 0.5682], ["O", 0.4764, 0.9013, 0.7631], ["O", 0.3788, 0.7564, 0.6025], ["O", 0.7442, 0.0563, 0.1582], ["O", 0.1556, 0.9805, 0.2968], ["O", 0.8986, 0.543, 0.922], ["O", 0.2852, 0.4694, 0.9798], ["O", 0.9639, 0.3043, 0.9045], ["Ta", 0.8347, 0.8321, 0.6664], ["O", 0.7083, 0.2845, 0.9717], ["O", 0.5159, 0.1146, 0.3165], ["Ta", 0.4762, 0.645, 0.2747], ["O", 0.6224, 0.8886, 0.2818], ["O", 0.0136, 0.544, 0.2137], ["O", 0.0817, 0.2538, 0.3236], ["O", 0.1491, 0.6183, 0.575], ["Ta", 0.5514, 0.7883, 0.0587], ["O", 0.8576, 0.7681, 0.818], ["O", 0.6887, 0.8922, 0.6889], ["O", 0.1088, 0.2968, 0.0782], ["O", 0.9972, 0.4805, 0.46], ["Ta", 0.5337, 0.9891, 0.4], ["O", 0.8915, 0.057, 0.3697], ["O", 0.8616, 0.1111, 0.9744], ["O", 0.0041, 0.7956, 0.6069], ["Ta", 0.0473, 0.0968, 0.3235], ["O", 0.3123, 0.6775, 0.8033], ["O", 0.5274, 0.4057, 0.0366], ["Ga", 0.652, 0.6306, 0.5344], ["O", 0.3406, 0.0377, 0.9185], ["O", 0.0631, 0.1264, 0.7429], ["Ta", 0.5791, 0.0316, 0.7161], ["O", 0.1198, 0.0803, 0.9471], ["O", 0.3897, 0.3026, 0.3157], ["O", 0.1997, 0.9431, 0.7089], ["O", 0.4198, 0.3137, 0.5651], ["O", 0.7691, 0.4062, 0.7898], ["O", 0.2621, 0.173, 0.668], ["Ta", 0.2827, 0.6794, 0.5022], ["O", 0.934, 0.2151, 0.5406], ["O", 0.2765, 0.251, 0.861], ["O", 0.8874, 0.9807, 0.6137], ["O", 0.3651, 0.5335, 0.4878], ["O", 0.3918, 0.9081, 0.3758], ["Ta", 0.8139, 0.6787, 0.9507], ["Ta", 0.4607, 0.7428, 0.7531], ["Ta", 0.7715, 0.9577, 0.2805], ["O", 0.5494, 0.1739, 0.0877], ["O", 0.1361, 0.7704, 0.2058], ["O", 0.3158, 0.692, 0.3357], ["Ta", 0.7015, 0.1245, 0.0063], ["O", 0.0886, 0.526, 0.8294], ["O", 0.5262, 0.9523, 0.0568], ["Ta", 0.0891, 0.2206, 0.6089], ["O", 0.7946, 0.7134, 0.5563], ["Ta", 0.3217, 0.3795, 0.4385], ["O", 0.8789, 0.8446, 0.2467], ["O", 0.0964, 0.0643, 0.5011], ["Ta", 0.3893, 0.2909, 0.7234], ["O", 0.719, 0.2328, 0.4555], ["O", 0.9663, 0.6917, 0.3879], ["Ta", 0.4873, 0.3255, 0.1708], ["O", 0.298, 0.4378, 0.7201], ["O", 0.6465, 0.0457, 0.8794], ["O", 0.195, 0.8224, 0.4547], ["O", 0.7043, 0.4931, 0.4685], ["O", 0.9184, 0.5544, 0.6708], ["O", 0.2043, 0.4567, 0.3363], ["Ta", 0.4064, 0.0674, 0.0611], ["O", 0.4956, 0.7269, 0.9209], ["O", 0.6335, 0.3392, 0.2487], ["O", 0.4823, 0.1584, 0.7594], ["Ta", 0.6403, 0.4167, 0.8976], ["Ta", 0.9843, 0.6295, 0.5466], ["Ga", 0.2468, 0.3162, 0.0056], ["O", 0.5154, 0.0254, 0.5624], ["O", 0.5769, 0.6565, 0.6765], ["O", 0.7092, 0.9963, 0.4416], ["O", 0.5565, 0.6745, 0.4129], ["O", 0.7075, 0.8004, 0.012], ["O", 0.1932, 0.3075, 0.509]]}, "structure_after_r2scan": {"lattice_angstrom": [[11.779, -0.025, 0.074], [-0.025, 11.575, -0.35], [0.074, -0.35, 10.974]], "sites_fractional": [["O", 0.3543, 0.2468, 0.1169], ["Ta", 0.7895, 0.1027, 0.5218], ["Ta", 0.9502, 0.4471, 0.7979], ["Ta", 0.7485, 0.3627, 0.3581], ["O", 0.3053, 0.9686, 0.1654], ["O", 0.5404, 0.3892, 0.7749], ["O", 0.8956, 0.3649, 0.2931], ["Ta", 0.99, 0.6975, 0.2243], ["Ta", 0.0054, 0.2016, 0.0138], ["O", 0.4045, 0.7701, 0.1612], ["O", 0.5828, 0.6539, 0.1508], ["O", 0.6913, 0.1249, 0.653], ["Ta", 0.2564, 0.5413, 0.8549], ["Ta", 0.0667, 0.4022, 0.2944], ["O", 0.6883, 0.5763, 0.935], ["O", 0.4264, 0.4876, 0.2123], ["O", 0.0015, 0.1232, 0.1674], ["O", 0.8789, 0.6597, 0.1077], ["Ta", 0.2562, 0.8503, 0.2716], ["O", 0.0218, 0.3649, 0.6623], ["Ta", 0.226, 0.0811, 0.8025], ["Ga", 0.0993, 0.9113, 0.5752], ["O", 0.4592, 0.9167, 0.7708], ["O", 0.3813, 0.7614, 0.6063], ["O", 0.7406, 0.0538, 0.1542], ["O", 0.1388, 0.9658, 0.2967], ["O", 0.9105, 0.5889, 0.8931], ["O", 0.2743, 0.4798, 0.0045], ["O", 0.9809, 0.3341, 0.9144], ["Ta", 0.8088, 0.8322, 0.6616], ["O", 0.7074, 0.2809, 0.955], ["O", 0.4692, 0.0857, 0.2815], ["Ta", 0.4606, 0.6373, 0.2597], ["O", 0.6006, 0.8731, 0.2605], ["O", 0.0477, 0.5386, 0.2118], ["O", 0.0632, 0.2355, 0.378], ["O", 0.1592, 0.6386, 0.6007], ["Ta", 0.558, 0.8035, 0.0814], ["O", 0.8207, 0.7884, 0.8277], ["O", 0.6617, 0.89, 0.6805], ["O", 0.1075, 0.3134, 0.1149], ["O", 0.0461, 0.4876, 0.4451], ["Ta", 0.5157, 0.9822, 0.3851], ["O", 0.8757, 0.0414, 0.3548], ["O", 0.8642, 0.1322, 0.9778], ["O", 0.9875, 0.797, 0.6103], ["Ta", 0.0294, 0.0801, 0.3251], ["O", 0.3411, 0.6816, 0.8319], ["O", 0.536, 0.41, 0.0215], ["Ga", 0.6419, 0.6224, 0.5251], ["O", 0.3292, 0.0533, 0.9429], ["O", 0.1074, 0.165, 0.7229], ["Ta", 0.565, 0.0346, 0.7184], ["O", 0.1102, 0.1073, 0.9408], ["O", 0.4483, 0.316, 0.3361], ["O", 0.179, 0.9444, 0.7179], ["O", 0.4304, 0.3071, 0.5761], ["O", 0.7915, 0.4123, 0.7904], ["O", 0.3296, 0.1344, 0.6883], ["Ta", 0.2833, 0.6845, 0.5052], ["O", 0.9081, 0.2035, 0.5525], ["O", 0.2803, 0.2617, 0.8733], ["O", 0.8576, 0.9729, 0.5988], ["O", 0.3451, 0.5279, 0.4926], ["O", 0.3852, 0.8894, 0.3798], ["Ta", 0.8012, 0.6871, 0.9596], ["Ta", 0.4702, 0.7532, 0.7603], ["Ta", 0.7621, 0.9319, 0.2503], ["O", 0.5523, 0.1801, 0.0856], ["O", 0.1339, 0.7608, 0.1876], ["O", 0.3033, 0.6823, 0.3273], ["Ta", 0.7013, 0.128, 0.0027], ["O", 0.1058, 0.5294, 0.824], ["O", 0.5151, 0.9593, 0.0555], ["Ta", 0.0737, 0.2282, 0.5779], ["O", 0.7684, 0.7175, 0.5448], ["Ta", 0.3368, 0.3679, 0.4487], ["O", 0.8966, 0.8446, 0.2436], ["O", 0.0739, 0.0532, 0.5071], ["Ta", 0.4025, 0.2833, 0.7408], ["O", 0.7173, 0.2251, 0.4247], ["O", 0.957, 0.6794, 0.388], ["Ta", 0.4996, 0.3355, 0.1645], ["O", 0.3238, 0.4385, 0.7464], ["O", 0.6616, 0.0309, 0.8763], ["O", 0.185, 0.8172, 0.4565], ["O", 0.7071, 0.4859, 0.4641], ["O", 0.9186, 0.5615, 0.6558], ["O", 0.2243, 0.3893, 0.321], ["Ta", 0.4029, 0.0725, 0.0916], ["O", 0.5474, 0.7548, 0.9159], ["O", 0.6532, 0.3599, 0.2246], ["O", 0.51, 0.1731, 0.8007], ["Ta", 0.6511, 0.4151, 0.887], ["Ta", 0.0049, 0.6295, 0.5454], ["Ga", 0.2464, 0.3261, 0.0293], ["O", 0.5069, 0.0314, 0.5534], ["O", 0.5679, 0.6505, 0.6729], ["O", 0.6901, 0.9879, 0.4122], ["O", 0.5394, 0.6551, 0.4055], ["O", 0.7252, 0.8224, 0.0774], ["O", 0.219, 0.2857, 0.5323]]}, "run_times": ["r²SCAN and HSE06 on the channel's crystal in our DFT code (8 atoms): 8 s on 16 vCPUs (Intel Xeon).", "melt, quench and vibrations of the glass with PET-MAD, 6 runs (102 atoms): 1,835 to 2,426 s each on 4 vCPUs (AMD EPYC).", "r²SCAN relaxation of the glass in our DFT code, 6 runs (102 atoms): 229 to 603 s each on 16 vCPUs (AMD EPYC).", "levels of the glass in our DFT code, once with HSE06 and twice with dielectric-dependent PBE0, 6 runs (102 atoms): 253 to 460 s each on 16 vCPUs (AMD EPYC, Intel Xeon).", "melt and quench of the insulator on the channel with PET-MAD, 10 runs (275 atoms): 1,042 to 1,812 s each on 16 vCPUs (AMD EPYC).", "r²SCAN relaxation of the stack in our DFT code, 10 runs (371 atoms): 186 to 407 s each on 16 vCPUs (AMD EPYC, Intel Xeon)."]}